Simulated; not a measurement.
{"formula": "Pt2Si", "space_group": "I4/mmm", "property": "relaxed structure and ground state", "method": {"name": "AM05", "program": "VASP 6.6.1", "in_general": "The crystal is relaxed with density functional theory in VASP, a plane-wave PAW code, using AM05, a GGA functional, with spin. DFT starts from a learned potential's guess (PET-MAD or PET-OMat) where that lies near the starting structure, and from the starting structure too where the guess goes far. A few collinear magnetic orders are tried wherever a moment survives, and the relaxation keeps the starting symmetry unless such an order lowers it. All this is at 0 K, for perfectly ordered crystals, without zero-point energy, spin–orbit coupling, a Hubbard U or long-range dispersion forces. VASP gives the energies, forces and stresses, and our own optimiser moves the atoms and the cell, with the stress corrected for the finite cutoff."}, "structure": {"cell": {"a": 3.926, "c": 5.919}, "sites": [["Pt", "4d", 0, 0.5, 0.25], ["Si", "2a", 0, 0, 0]], "relaxed_in": "AM05", "starting_structure": "a measured one from the Crystallography Open Database", "before_relaxation": {"space_group": "I4/mmm", "cell": {"a": 3.948, "c": 5.963}, "sites": [["Pt", "4d", 0, 0.5, 0.25], ["Si", "2a", 0, 0, 0]]}}, "values": {"volume_Å3_per_atom": 15.21, "density_g_per_cm3": 15.22, "formation_energy_eV_per_atom": -0.767, "band_gap_eV": 0.0, "magnetic_order": "none"}, "measured": ["Measured at an unlisted temperature: a = 3.948 Å and c = 5.963 Å (Zeitschrift für Metallkunde 69, 524, 1978; COD 1539010). The relaxed volume is 1.8% smaller."], "notes_on_the_results": {"notes": ["Relaxed Pt₂Si: space group I4/mmm, 3 atoms in the primitive cell, 15.21 Å³ per atom, 15.22 g/cm³", "Neighbours: Pt has 4 Si at 2.46 Å and 6 Pt (4 at 2.78 and 2 at 2.96 Å). Si has 8 Pt at 2.46 Å [cube]. The shortest Si–Si distance is 3.93 Å.", "Formation energy: −0.767 eV per atom, from fcc Pt (space group Fm-3m) and Si (space group Fd-3m).", "Magnetism: no moments. No lower state came from starting with parallel spins.", "Band gap (AM05): none, so it is a metal. The density of states at the Fermi level, averaged over about 0.1 eV, is 0.25 per eV per atom."]}, "run_times": {"this_calculation": ["VASP, AM05 single point, 3 runs (3 atoms, light settings): from 11 s (5×5×5 k-mesh, spin-polarised) to 27 s (8×8×8 k-mesh, spin-polarised) on 16 vCPUs (AMD EPYC), summing to 50 s.", "The learned potential PET-OMat, finite-difference Hessian to precondition DFT's relaxation, 2 runs (3 atoms): 7 to 9 s each on 4 vCPUs.", "VASP, AM05 relaxation, 2 runs (3 atoms): 48 s (432 k-points, 6 steps) and 60 s (2,400 k-points, 4 steps) on 16 vCPUs (Intel Xeon).", "VASP, AM05 single point with band energies (3 atoms, 10×10×10 k-mesh, bands at 219 k-points): 31 s on 16 vCPUs (AMD EPYC).", "Together these used 51 vCPU-minutes."]}}